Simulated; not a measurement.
{"formula": "MnNiP", "space_group": "P-62m", "property": "Raman spectrum", "method": {"name": "harmonic modes at Γ, from force constants by displacements in r²SCAN", "program": "The DFT code, with our own scripts for the modes and their symmetries", "known_error": "In our tests on 8 metals, half of 23 measured Raman lines were met within 2.1%, but three were 13 to 15% off."}, "notes": ["Only a few kinds of bond are examined in naming a mode's motion, so it may also stretch others.", "The lines' areas aren't calculated.", "Scattering by magnons is left out.", "The k-points can move a metal's low modes far: in our tests a denser mesh raised one by half in one metal, and made a large imaginary one real in another.", "The remaining notes are on the crystal's structure and ground state.", "A non-collinear magnetic order, of which none was calculated, may be lower.", "r²SCAN can give a metal moments that are too large, or that the real one lacks, and can choose the wrong order.", "r²SCAN's large moments on Mn made several metals' volumes over 5% too large in our tests."], "caution": "Some of these results are doubtful; see the notes after them.", "values": {"lines_allowed_by_symmetry": 10, "strongest_line_cm-1": null, "strongest_line_percent_of_area": null, "strongest_line_efficiency_1e-9_per_cm_per_sr": null, "total_efficiency_1e-9_per_cm_per_sr": null, "lines": [{"frequency_cm-1": 153, "symmetry": "E′", "kinetic_energy_and_motion": "Mn 75%, Ni 18%"}, {"frequency_cm-1": 165, "symmetry": "E′", "kinetic_energy_and_motion": "Ni 65%, P 22%"}, {"frequency_cm-1": 166, "symmetry": "E″", "kinetic_energy_and_motion": "Ni 98%"}, {"frequency_cm-1": 190, "symmetry": "A1′", "kinetic_energy_and_motion": "Mn 78%, Ni 22%"}, {"frequency_cm-1": 195, "symmetry": "E″", "kinetic_energy_and_motion": "Mn 98%"}, {"frequency_cm-1": 217, "symmetry": "E′", "kinetic_energy_and_motion": "Mn 58%, Ni 35%"}, {"frequency_cm-1": 272, "symmetry": "A1′", "kinetic_energy_and_motion": "Ni 78%, Mn 22%"}, {"frequency_cm-1": 321, "symmetry": "E′", "kinetic_energy_and_motion": "P 72%, Ni 19%; stretches Ni–P and Mn–P"}, {"frequency_cm-1": 359, "symmetry": "E′", "kinetic_energy_and_motion": "P 80%, Ni 17%; stretches Ni–P and Mn–P"}, {"frequency_cm-1": 380, "symmetry": "E′", "kinetic_energy_and_motion": "P 90%; stretches Mn–P and Ni–P"}], "optical_modes_by_where_symmetry_allows_them": {"Raman": "2A1′ + 2E″", "infrared": "3A2″", "Raman and infrared": "6E′", "neither Raman nor infrared": "A1″ + 2A2′"}}, "structure": {"cell": {"a": 5.911, "c": 3.504}, "sites": [["Mn", "3f", 0.4011, 0, 0], ["Ni", "3g", 0.7453, 0, 0.5], ["P", "1a", 0, 0, 0], ["P", "2d", "1/3", "2/3", 0.5]], "relaxed_in": "r²SCAN", "starting_structure": "a calculated one from the Materials Project"}, "ground_state": {"method": "r²SCAN", "program": "dft", "energy_above_hull_meV_per_atom": 0, "magnetic_order": "antiferromagnetic"}, "notes_on_the_results": {"notes": ["In r²SCAN the crystal has no gap, so any laser would be in resonance.", "A separate calculation of its harmonic spectrum, by frozen waves, found no imaginary mode at its own wavevectors."]}, "run_times": {"this_property": ["r²SCAN finite-difference Γ-point phonons with their ground state (18 atoms, 567 k-points, spin-polarised): 33 min on 16 vCPUs (AMD EPYC)."]}}